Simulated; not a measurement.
{"formula": "Tl4PuO5", "space_group": "I4/m", "property": "magnetic ground state among collinear orders", "method": {"name": "r²SCAN+U (U = 1 eV on Pu)", "program": "dft", "known_error": "Our tests don't give its error for the magnetic order of a compound of Np or Pu, and it can choose the wrong order, or give one to a crystal that really has none."}, "notes": ["The moments are spins alone, and a site's is that within a sphere whose radius is about 0.4 of its atom's shortest bond.", "A label such as O2 counts that element's sites, in the structure's order.", "The values with spin–orbit coupling rest on a further run, with no atom moved and the spins started along c. All the others leave it out. A small change in an actinide's spin doesn't show that the coupling matters little.", "The moments on plutonium are the spins alone, without the orbital moment, which opposes the spin and is usually as large or larger. The real moments on plutonium, and their order, may be quite different, or they may vanish."], "caution": "Some of these results are doubtful; see the notes after them.", "structure": {"cell": {"a": 9.263, "c": 4.486}, "sites": [["Tl", "8h", 0.2018, 0.4168, 0], ["Pu", "2a", 0, 0, 0], ["O", "2b", 0, 0, 0.5], ["O", "8h", 0.1443, 0.8379, 0]], "relaxed_in": "r²SCAN+U (U = 1 eV on Pu)", "starting_structure": "a calculated one from the Alexandria database"}, "values": {"magnetic_order": "antiferromagnetic", "kind_of_order_is_decided_in_this_method": true, "net_moment_μB_per_formula_unit": 0.0, "site_moments_μB": {"Pu": [2.1, -2.1], "O2": [0.11, -0.11]}, "with_spin_orbit": {"sizes_of_spin_moments_μB": {"Pu": 1.87}}, "without_it_on_the_same_k_points": {"sizes_of_spin_moments_μB": {"Pu": 2.1}}, "list_of_orders": [{"order": "the ground state's order (spins opposed in all of the Pu–Pu pairs at 4.49 Å, half at 6.91 Å and half at 6.93 Å)", "energy_meV_per_magnetic_atom": -4.8}, {"order": "parallel spins", "energy_meV_per_magnetic_atom": 0}, {"order": "spins opposed in none of the Pu–Pu pairs at 4.49 Å, all at 6.91 Å and none at 6.93 Å", "energy_meV_per_magnetic_atom": 0.5}, {"order": "spins opposed in none of the Pu–Pu pairs at 4.49 Å, none at 6.91 Å and all at 6.93 Å", "energy_meV_per_magnetic_atom": 0.7}]}, "ground_state": {"method": "r²SCAN+U", "program": "dft", "energy_above_hull_meV_per_atom": 91}, "notes_on_the_results": {"notes": ["By their coarse meshes of k-points, the list's energies can be several meV off.", "Spins are opposed in all of the Pu–Pu pairs at 4.49 Å. The spins form alternating (101) layers, 4.0 Å apart. The pairs that O bridges at over 140° are Pu–O–Pu at 4.49 Å (180°), all opposed.", "This is the lowest state found from six collinear starts. The list's distances and energies, per Pu, are from rougher runs with fewer k-points, on the structure relaxed from parallel spins. With the full k-points, and relaxed only where that promised a gain, this state lies 4.8 meV per Pu below parallel spins. Relaxing this order promised next to no gain, so its structure is the one to which the parallel start relaxed. The list leaves out further states, from +0.7 up.", "An order of the f orbitals strains the crystal by up to 0.4% and shifts atoms by up to 0.01 Å, which is averaged out in the structure that is given.", "The electrons with a U may settle in several states, and this is the lowest that a search found in this cell. The orbitals with a U have less symmetry than the starting structure, and the atoms were free to follow."]}}